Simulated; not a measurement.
{"formula": "Ba4CeZr3O12", "space_group": "Im-3m", "property": "electric field gradients and quadrupole couplings", "method": {"name": "r²SCAN", "program": "dft", "known_error": "In our tests on 74 crystals, 83 quadrupole couplings of various elements lay typically 10% from the measured ones, and within 25% four times in five, though small ones can be far off."}, "notes": ["The gradients are for atoms at rest. Vzz is the tensor's principal value of largest size. A coupling is the size of eQVzz/h, for the isotope's tabulated quadrupole moment Q (Stone, IAEA, INDC(NDS)-0833, 2021). A site's number counts its element's sites in the structure's order.", "Spin–orbit coupling is left out, which can move the gradients at and beside Ce. In our tests it moved some heavy elements' by next to nothing, and Bi's in Bi₂Se₃ by over half.", "The remaining notes are on the crystal's structure and ground state.", "The gap in r²SCAN is typically 20 to 30% too narrow, by our tests."], "values": {"sites": {"Ba": {"Vzz_1e21_V_per_m2": 3.28, "asymmetry": 0.0, "isotope": "137Ba", "quadrupole_coupling_size_MHz": 18.7, "highest_NQR_line_MHz": 9.36}, "Ce": {"Vzz_1e21_V_per_m2": 0.0}, "Zr": {"Vzz_1e21_V_per_m2": -5.7, "asymmetry": 0.0, "isotope": "91Zr", "quadrupole_coupling_size_MHz": 24.2, "highest_NQR_line_MHz": 7.27}, "O1": {"Vzz_1e21_V_per_m2": -0.69, "asymmetry": 0.0, "Vzz_axis": "along ⟨100⟩ (towards a neighbouring Zr)", "isotope": "17O", "quadrupole_coupling_size_MHz": 0.43, "highest_NQR_line_MHz": 0.129}, "O2": {"Vzz_1e21_V_per_m2": -2.19, "asymmetry": 0.0, "Vzz_axis": "along ⟨100⟩ (along its bonds to Ce and Zr)", "isotope": "17O", "quadrupole_coupling_size_MHz": 1.35, "highest_NQR_line_MHz": 0.406}}}, "structure": {"cell": {"a": 8.531}, "sites": [["Ba", "8c", 0.25, 0.25, 0.25], ["Ce", "2a", 0, 0, 0], ["Zr", "6b", 0, 0.5, 0.5], ["O", "12d", 0.25, 0, 0.5], ["O", "12e", 0.2583, 0, 0]], "relaxed_in": "r²SCAN", "starting_structure": "a calculated one from the Alexandria database"}, "ground_state": {"method": "r²SCAN", "program": "dft", "energy_above_hull_meV_per_atom": 23, "magnetic_order": "none"}, "notes_on_the_results": {"notes": ["By Löwdin's projections, O1's p orbital along the axis of Vzz holds 1.66 electrons, and the two across it 1.68 each on average; O2's p orbital along the axis of Vzz holds 1.62 electrons, and the two across it 1.65 each on average. These counts move charge from anions to cations, so they compare only between sites with like neighbours, and to about 0.03 electron. In our tests an imbalance of under 0.2 electron followed the gradient poorly."]}, "run_times": {"this_property": ["r²SCAN single point with electric field gradients (20 atoms, 5×5×5 k-mesh): 25 s on 4 vCPUs (Intel Xeon).", "r²SCAN single point (20 atoms, 5×5×5 k-mesh): 29 s on 4 vCPUs (Intel Xeon).", "Together these used 3.6 vCPU-minutes."]}}